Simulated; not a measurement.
{"film": "amorphous In–Ga–Zn oxide (In:Ga:Zn = 1:1:2)", "defect": "an oxygen vacancy", "method": "Plane-wave PAW DFT in VASP 6.6.1, with the potentials In_d, Ga_d_GW, Zn, O and H, at 450 eV, in a periodic amorphous cell of about 72 metal atoms, made self-consistent at the one k-point (¼, ¼, ¼). Each run begins with a rough one in PBEsol, which in a charged cell gives a BRMIX warning, as it starts from neutral atoms. Every run is a single point at a structure that r²SCAN relaxed in our DFT code, in a cell that a learned potential had quenched. A defect's structure is a minimum from a search about one site. It needn't be the lowest there, nor its charge the stable one. The cell has one defect for about 100 O, and a uniform background cancels any charge. Its O are matched to the perfect film's by the least movement, which also names any vacant site, and a distance from the defect is from the nearest of that site and its H. r²SCAN and LAK are meta-GGAs, and HSE06 is a screened hybrid. A hyperfine coupling, as ESR or ENDOR sees it, is between the cell's one unpaired electron and a nucleus, with the atoms at rest, scalar relativity and no spin–orbit coupling. It has an isotropic (Fermi contact) part and a dipolar one, and its principal values include both. The core's polarisation is included for O, and left out for the metals. The nuclear g-factors are 5.586 for ¹H, −0.758 for ¹⁷O, 1.231 for ¹¹⁵In, 1.344 for ⁶⁹Ga and 0.350 for ⁶⁷Zn, from PySCF's table. An atom's spin is that within its own sphere, so the atoms' spins add up to less than one, and H's small sphere holds only about 37% of a neutral H atom's. The spread is the share of the atoms over which the spin lies, by the participation ratio of their spins' sizes. The pattern's standard deviation is that in field of all the ESR lines together, resolved splittings included, from the couplings of all the cell's In, Ga and H, taken as those isotopes, over all directions, at a g of 2 and in a much greater field. It isn't one line's width, and where one nucleus gives most of it, ESR may see separate lines. In, Ga and Zn count as bonded to O within 2.65, 2.35 and 2.5 Å, and to H within 2.45, 2.2 and 2.25, and H to O within 1.3.", "film's_making": "The film is modelled by 8 cubic, periodic and stoichiometric cells of 162 atoms, with no surface and no hydrogen of their own. A learned potential cooled each from a melt, at 30 K/ps from 1,900 to 700 K, at no pressure. Most compositions were cooled more slowly, but those like this one then tend to crystallise. r²SCAN relaxed the cells to zero pressure, though a cube keeps a shear stress of about 1 GPa, and aged them: it put a vacancy (neutral, and +2) or a proton at each O, or a hydride beside each metal atom, relaxed, undid that and relaxed again, and kept any form that was over 0.04 eV lower with no O–O or metal–metal bond. A wider search can still find lower ones. A sputtered or ALD film isn't made so, and its structure may differ.", "known_errors": "Such a form is almost never the stable one, and many sites have none. Of about 2,100, 99% lay over the mean of the two neighbouring charges in HSE06, and a neutral H atom by 1.7 to 3.2 eV. In eight small radicals in r²SCAN, each element's largest principal values were on average within 3% of those of PySCF with all electrons. In another, whose spin lies in a p orbital of O, r²SCAN's isotropic part there was 50% too large, and HSE06's 4%. At a Zn with spin in its d shell, the core's term that is left out can exceed the isotropic coupling. In six defects' cells in r²SCAN, four k-points moved the largest isotropic coupling by at most 3%, though in three the gap closed, so a larger cell, which wasn't tried, might not hold the electron so. LAK's and HSE06's values are at r²SCAN's structure, and would differ at their own. No second code has repeated a film.", "lab_check": "Against the largest principal values at ten nuclei, of interstitial Zn in ZnSe, H in CaF₂, muonium in MgO and the radicals ZnH, GaO and InO, HSE06's median miss was 5%, with eight within 30%, which passes our bars of 15% and three quarters. r²SCAN's was 5%, and LAK's 6%. But the only Ga and In among them, in GaO and InO, were 46 and 68% too small in HSE06, 30 and 44% in r²SCAN, and 10 and 12% in LAK. We found no measured coupling of a vacancy, or in a film.", "series": "Hyperfine couplings: oxygen vacancies in amorphous In–Ga–Zn oxide (In:Ga:Zn = 1:1:2)", "cell": {"name": "cell 5, site 81", "atoms_with_no_defect": "In18 Ga18 Zn36 O90", "side_Å": 12.83, "film's_density_g/cm³": 5.67}, "charge": "+1", "metals_about_the_vacant_site_in_the_perfect_film": "InGaZn2", "atoms_within_4_Å_of_the_defect_or_described_below,_by_their_numbers_in_this_cell,_xyz_in_Å": "the vacant site: 0.00 0.00 0.00; Zn 38: -0.81 -1.54 -0.30; Zn 65: -1.75 0.79 -0.76; In 10: 1.72 0.21 -1.22; O 153: 1.12 1.83 0.15; Ga 18: 0.37 1.50 1.80; O 72: 0.65 -1.76 -1.50; O 85: -1.23 2.26 1.30; O 91: 0.64 -0.04 2.82; O 93: -1.14 -2.35 1.50; O 137: -1.06 2.46 -1.69; O 159: -3.27 0.53 0.34; O 84: 1.11 0.77 -3.10; O 150: 1.68 -2.70 1.24; Zn 70: -1.19 -1.19 3.02; Zn 56: 2.24 -1.31 2.41; Zn 42: 2.23 -2.71 -0.60; O 143: -2.37 0.25 -2.67; O 156: -2.28 -2.60 -1.03; O 77: 3.28 -1.25 -1.32; In 6: -0.60 3.75 -0.11; Ga 28: 0.14 2.29 -3.11; O 73: 3.50 1.42 -1.11; Ga 19: 0.16 -3.70 1.50", "about_this_form": ["In r²SCAN this form's highest filled level lies over the conduction edge or within 0.6 eV of it, so in a larger cell the band may take its electrons."], "electrons": "one more than O²⁻, OH⁻, H⁻ and H₂ need", "spin's_spread": {"r²SCAN": 0.072, "LAK": 0.065, "HSE06": 0.058}, "atom_with_the_most_spin_in_its_sphere": {"r²SCAN": "Zn 38", "LAK": "Zn 38", "HSE06": "Zn 38"}, "nuclei,_which_are_any_H_and_the_atoms_with_the_most_spin_or_contact_density": [{"nucleus": "⁶⁷Zn of atom 38", "neighbours": "O at 1.90, 1.96 and 2.00 Å; nearest metal Zn at 2.56 Å", "from_the_defect_Å": 1.77, "in_the_perfect_film": "O at 1.93, 1.94, 1.97 and 2.05 Å; nearest metal Zn at 2.83 Å", "moved_from_there_Å": 0.36, "spin_in_s,_p_and_d": {"r²SCAN": "0.044 0.048 0.013", "LAK": "0.048 0.053 0.011", "HSE06": "0.050 0.051 0.013"}, "isotropic_coupling_MHz": {"r²SCAN": 197, "LAK": 206, "HSE06": 218}, "principal_values_MHz": {"r²SCAN": [186, 191, 216], "LAK": [193, 199, 227], "HSE06": [206, 211, 238]}}, {"nucleus": "⁶⁷Zn of atom 65", "neighbours": "O at 1.89, 2.04 and 2.09 Å; nearest metal Zn at 2.56 Å", "from_the_defect_Å": 2.07, "in_the_perfect_film": "O at 1.90, 2.00, 2.06 and 2.09 Å; nearest metal Zn at 2.83 Å", "moved_from_there_Å": 0.07, "spin_in_s,_p_and_d": {"r²SCAN": "0.043 0.046 0.013", "LAK": "0.047 0.052 0.010", "HSE06": "0.049 0.050 0.012"}, "isotropic_coupling_MHz": {"r²SCAN": 194, "LAK": 203, "HSE06": 212}, "principal_values_MHz": {"r²SCAN": [183, 187, 212], "LAK": [191, 194, 223], "HSE06": [200, 204, 231]}}, {"nucleus": "¹⁷O of atom 72", "neighbours_(and_how_many_O_each_metal_has)": "Zn at 1.90 Å (3 O), Zn at 2.01 Å (4 O), Zn at 2.05 Å (4 O), In at 2.26 Å (5 O)", "from_the_defect_Å": 2.4, "in_the_perfect_film": "Zn at 1.93 Å (4 O), Zn at 1.95 Å (4 O), Zn at 2.02 Å (4 O), Zn at 2.10 Å (5 O)", "moved_from_there_Å": 0.96, "spin_in_s,_p_and_d": {"r²SCAN": "0.008 0.068 0.000", "LAK": "0.008 0.072 0.000", "HSE06": "0.009 0.067 0.000"}, "isotropic_coupling_MHz": {"r²SCAN": -75, "LAK": -77, "HSE06": -80}, "principal_values_MHz": {"r²SCAN": [-62, -62, -101], "LAK": [-64, -64, -103], "HSE06": [-66, -67, -108]}}, {"nucleus": "¹⁷O of atom 159", "neighbours_(and_how_many_O_each_metal_has)": "Zn at 1.89 Å (3 O), Zn at 1.95 Å (4 O), In at 2.14 Å (5 O)", "from_the_defect_Å": 3.33, "in_the_perfect_film": "Zn at 1.90 Å (4 O), Zn at 1.93 Å (4 O), In at 2.14 Å (5 O)", "moved_from_there_Å": 0.05, "spin_in_s,_p_and_d": {"r²SCAN": "0.005 0.049 0.000", "LAK": "0.005 0.050 0.000", "HSE06": "0.005 0.047 0.000"}, "isotropic_coupling_MHz": {"r²SCAN": -43.0, "LAK": -45.3, "HSE06": -43.8}, "principal_values_MHz": {"r²SCAN": [-33.5, -33.9, -61.7], "LAK": [-36.2, -36.4, -63.2], "HSE06": [-34.2, -34.6, -62.6]}}, {"nucleus": "¹¹⁵In of atom 10", "neighbours": "O at 2.06, 2.14, 2.16, 2.21 and 2.26 Å; nearest metal Zn at 3.03 Å", "from_the_defect_Å": 2.11, "in_the_perfect_film": "O at 2.07, 2.10, 2.12, 2.14 and 2.27 Å; nearest metal Zn at 3.08 Å", "moved_from_there_Å": 0.39, "spin_in_s,_p_and_d": {"r²SCAN": "0.008 0.005 0.001", "LAK": "0.006 0.003 0.002", "HSE06": "0.009 0.006 0.002"}, "isotropic_coupling_MHz": {"r²SCAN": 251, "LAK": 169, "HSE06": 251}, "principal_values_MHz": {"r²SCAN": [243, 244, 265], "LAK": [161, 163, 183], "HSE06": [242, 243, 269]}}, {"nucleus": "¹¹⁵In of atom 6", "neighbours": "O at 2.09, 2.14, 2.14, 2.14, 2.27 and 2.59 Å; nearest metal In at 3.03 Å", "from_the_defect_Å": 3.8, "in_the_perfect_film": "O at 2.12, 2.15, 2.15, 2.18, 2.19 and 2.24 Å; nearest metal In at 3.00 Å", "moved_from_there_Å": 0.05, "spin_in_s,_p_and_d": {"r²SCAN": "0.003 0.000 0.000", "LAK": "0.003 0.000 0.000", "HSE06": "0.003 0.000 0.000"}, "isotropic_coupling_MHz": {"r²SCAN": 106, "LAK": 70, "HSE06": 89}, "principal_values_MHz": {"r²SCAN": [105, 106, 108], "LAK": [69, 70, 71], "HSE06": [88, 89, 91]}}], "ESR_pattern's_standard_deviation_mT": {"whole": {"r²SCAN": 30.8, "LAK": 20.9, "HSE06": 29.1}, "without_the_nucleus_that_adds_most": {"r²SCAN": 17.0, "LAK": 11.6, "HSE06": 13.5}}, "run_times": ["r²SCAN single point with spin, and hyperfine couplings, in VASP (161 atoms): 1,613 s on 16 vCPUs (Intel Xeon).", "LAK single point with spin, and hyperfine couplings, in VASP (161 atoms): 2,005 s on 16 vCPUs (AMD EPYC).", "HSE06 single point with spin, and hyperfine couplings, in VASP (161 atoms): 3,550 s on 32 vCPUs (Intel Xeon)."]}